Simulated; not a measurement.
{"formula": "Bi2RuO5", "space_group": "P2_1/c", "property": "relaxed structure and formation energy", "method": {"name": "r²SCAN", "program": "dft", "known_error": "On oxides and halides in our tests, it missed measured formation enthalpies by 0.07 eV per atom and volumes by 1% on average. Its competing phases and elements may have used any of our builds. Put on one zero, their energies agreed within 0.13 meV per atom in nine of ten, but about one magnetic run in fifty ended in another state."}, "notes": ["A learned potential took the relaxation's first steps, and DFT finished it. No distortion of lower symmetry was looked for, except any that an order of spins or orbitals brings, so the crystal may be unstable against one.", "The values with spin–orbit coupling rest on a further run, with no atom moved and the spins started along c. All the others leave it out. In our tests on four compounds of Pb, formation energies lay 0.12 eV per atom below measured enthalpies on average without the coupling, and 0.03 below with it.", "The hull is built from a list of measured and predicted phases of these elements, in the same method. Most of those were relaxed by a learned potential and then loosely by DFT, which in a few left the potential's cell as it was.", "In our tests the cohesive energies of 22 transition metals missed by 0.4 eV per atom on average, and a compound carries its elements' errors in proportion.", "Without spin–orbit coupling, which lowers free atoms of Tl, Pb, Bi and Po, the cohesive energy is too high.", "A label such as Bi1 counts that element's sites, in the structure's order.", "The formation energy is relative to rhombohedral Bi, hcp Ru and O₂ molecules.", "Our list of phases has no other structure of this formula, so none was compared.", "Its gap is called direct or indirect in the zone of the magnetic cell, which is twice as large as the crystal's primitive cell and folds its bands.", "The magnetic orders were compared without spin–orbit coupling, which is strong on Ru, and can change which is lowest.", "r²SCAN can choose the wrong magnetic order, or give one to a crystal that really has none."], "caution": "Some of these results are doubtful; see the notes after them.", "values": {"formation_energy_eV_per_atom": -1.155, "energy_above_hull_meV_per_atom": 95, "cohesive_energy_eV_per_atom": 4.29, "band_gap_eV": 0.29, "gap_is_direct": false, "least_direct_gap_eV": 0.35, "density_g_per_cm3": 8.45, "volume_Å3_per_atom": 14.72, "magnetic_order": "antiferromagnetic", "kind_of_order_is_decided_in_this_method": true, "net_moment_μB_per_formula_unit": 0.0, "formation_energy_with_spin_orbit_eV_per_atom": -1.048, "band_gap_with_spin_orbit_eV": 0.27, "dimensions_of_bonding": 3, "is_polar": false, "nearest_neighbours_Å": {"Ru–O": 1.92, "Bi–O": 2.14}, "neighbours": {"Bi1": "6 O at 2.15 to 2.86 Å", "Bi2": "6 O (3 at 2.14 to 2.17 and 3 at 2.58 to 2.94 Å) [1 more O at 3.05 Å]", "Ru": "6 O at 1.92 to 2.07 Å [RuO₆ octahedron, angles 79 to 106°]", "O1": "4 Bi (3 at 2.17 to 2.34 and 1 at 2.79 Å)", "O2 and O3": "1 Ru at 1.92 to 2.03 Å and 3 Bi (1 at 2.14 to 2.17, 1 at 2.41 to 2.58 and 1 at 2.86 to 2.94 Å)", "O4": "3 Ru (1 at 1.97, 1 at 2.00 and 1 at 2.07 Å)", "O5": "1 Ru at 2.01 Å and 2 Bi at 2.15 and 2.58 Å"}, "shortest_distances_of_other_pairs_Å": {"Ru–Ru": 3.11, "Bi–Bi": 3.49, "Bi–Ru": 3.57}, "lowest_mixture_of_other_formulas": [{"formula": "Bi2O3", "space_group": "P2_1/c", "share_of_atoms": 0.625, "formation_energy_eV_per_atom": -1.284, "structure_is_from": "the Materials Project"}, {"formula": "RuO2", "space_group": "P4_2/mnm", "share_of_atoms": 0.375, "formation_energy_eV_per_atom": -1.193, "structure_is_from": "the Materials Project"}], "energy_above_that_mixture_meV_per_atom": 95}, "structure": {"cell": {"a": 3.898, "b": 15.316, "c": 7.91, "beta": 94.2}, "sites": [["Bi", "4e", 0.1776, 0.2457, 0.3223], ["Bi", "4e", 0.2526, 0.5762, 0.8684], ["Ru", "4e", 0.2396, 0.567, 0.4169], ["O", "4e", 0.1378, 0.1717, 0.5794], ["O", "4e", 0.1958, 0.5027, 0.2081], ["O", "4e", 0.2377, 0.6419, 0.6286], ["O", "4e", 0.2615, 0.0452, 0.0627], ["O", "4e", 0.2719, 0.6775, 0.2818]], "relaxed_in": "r²SCAN", "before_relaxation": {"source": "a calculated one from the Alexandria database", "space_group": "Pnma", "cell": {"a": 7.813, "b": 3.778, "c": 15.921}, "sites": [["Bi", "4c", 0.1242, 0.25, 0.0782], ["Bi", "4c", 0.1739, 0.25, 0.7508], ["Ru", "4c", 0.09, 0.25, 0.4305], ["O", "4c", 0.2252, 0.25, 0.3227], ["O", "4c", 0.3175, 0.25, 0.4894], ["O", "4c", 0.3777, 0.25, 0.1457], ["O", "4c", 0.4269, 0.25, 0.6674], ["O", "4c", 0.4437, 0.25, 0.9595]]}}, "notes_on_the_results": {"notes": ["One compound that might be among its lowest competing phases, Bi₁₅Ru₁₆O₅₅ (from the Materials Project, space group Cm, with 172 atoms in its primitive cell), went uncalculated, so the energy above the hull may be too low.", "The crystal's relaxation began in space group Pnma with 32 atoms in the primitive cell, and didn't keep that symmetry.", "Spin–orbit coupling changes the gap by at most a third, and on average narrows the direct gaps by under a third of the least one, so the bands are taken not to be inverted by it. Its band edges weren't searched for again with spin–orbit coupling, so its gap with that may be too wide.", "Without a U, the gap in r²SCAN of a compound with moments on an open d shell can be several times too narrow."]}, "run_times": {"relaxation_and_ground_state": ["The learned potential PET-MAD, first guess at the structure, which DFT may not use (32 atoms): 17 s on 4 vCPUs (AMD EPYC).", "r²SCAN single point, 21 runs (spin-polarised): from 41 s (32 atoms, 20 k-points) to 11 min (64 atoms, 24 k-points, light settings) on 4 vCPUs, summing to 86 min.", "r²SCAN single point, 33 runs: from 12 s (32 atoms, 72 k-points, light settings) to 3.9 min (64 atoms, 48 k-points, spin-polarised) on 16 vCPUs, summing to 38 min.", "r²SCAN relaxation, 10 runs (spin-polarised): from 50 s (32 atoms, 84 k-points, 5 steps) to 9.9 min (64 atoms, 48 k-points, 9 steps) on 16 vCPUs, summing to 45 min.", "r²SCAN single point with band energies, 4 runs (64 atoms, spin-polarised): from 3.4 min (48 k-points, bands at 20 k-points) to 14 min (48 k-points, bands at 36 k-points) on 16 vCPUs (Intel Xeon), summing to 34 min.", "r²SCAN+SOC single point with band energies (64 atoms, 20 k-points, bands at 12 k-points): 39 min on 16 vCPUs (Intel Xeon).", "Together these used 48 vCPU-hours."]}}